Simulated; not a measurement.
{"formula": "LaWN3", "space_group": "Amm2", "property": "relaxed structure and formation energy", "method": {"name": "r²SCAN", "program": "our DFT code", "known_error": "On compounds other than oxides and halides in our tests, it missed measured formation enthalpies by 0.06 eV per atom and volumes by 1.6% on average. Its competing phases and elements may have used one too. Put on one zero, their energies agreed within 0.13 meV per atom in nine of ten, but about one magnetic run in fifty ended in another state."}, "notes": ["The values with spin–orbit coupling rest on a further run, with no atom moved. All the others leave it out. In our tests on six compounds, our DFT code and VASP differed by 0.01 eV per atom on average in the coupling's effect on the formation energy.", "The hull is built from a list of measured and predicted phases of these elements, in the same method. Most of those were relaxed by a learned potential and then loosely by DFT, which in a few left the potential's cell as it was.", "In our tests the cohesive energies of 22 transition metals missed by 0.4 eV per atom on average, and a compound carries its elements' errors in proportion.", "The states at the Fermi level are averaged over about 0.1 eV.", "A label such as La1 counts that element's sites, in the structure's order.", "The formation energy is relative to double hcp La, bcc W and N₂ molecules.", "The relaxed crystal is itself among the listed phases, one from the Materials Project."], "caution": "Some of these results are doubtful; see the notes after them.", "values": {"formation_energy_eV_per_atom": -1.205, "energy_above_hull_meV_per_atom": 15, "cohesive_energy_eV_per_atom": 6.46, "band_gap_eV": 0.0, "states_at_fermi_level_per_eV_per_atom": 0.07, "unenhanced_sommerfeld_coefficient_mJ_per_K2_per_mol_of_atoms": 0.15, "density_g_per_cm3": 9.16, "volume_Å3_per_atom": 13.23, "magnetic_order": "none", "formation_energy_with_spin_orbit_eV_per_atom": -1.194, "band_gap_with_spin_orbit_eV": 0.0, "states_at_fermi_level_with_spin_orbit_per_eV_per_atom": 0.06, "dimensions_of_bonding": 3, "is_polar": true, "nearest_neighbours_Å": {"W–N": 1.8, "La–N": 2.47}, "neighbours": {"La1": "12 N (8 at 2.54 to 2.70 and 4 at 3.32 to 3.56 Å), 8 W (4 at 3.43 and 4 at 3.60 Å) and 4 La (2 at 3.92 and 2 at 3.94 Å) [distorted LaN₁₂ cuboctahedron]", "La2": "12 N (4 at 2.47 to 2.60 and 8 at 2.99 to 3.23 Å), 8 W (4 at 3.46 and 4 at 3.55 Å) and 4 La (2 at 3.92 and 2 at 3.94 Å) [LaN₁₂ cuboctahedron]", "W": "6 N (1 at 1.80, 4 at 2.01 and 1 at 2.52 Å) and 8 La at 3.43 to 3.60 Å [WN₆ octahedron, uneven bonds, angles 79 to 102°]", "N1": "2 W at 2.01 Å (174° apart) and 4 La (2 at 2.70 and 2 at 3.02 Å)", "N2": "2 W at 2.01 Å (143° apart) and 2 La at 2.47 Å", "N3": "2 W at 2.01 Å (159° apart) and 4 La (2 at 2.54 to 2.60 and 2 at 3.23 to 3.32 Å)", "N4": "2 W at 1.80 and 2.52 Å and 4 La (2 at 2.66 and 2 at 2.99 Å)"}, "shortest_distances_of_other_pairs_Å": {"W–W": 3.81}, "lowest_mixture_of_other_formulas": [{"formula": "La2WN4", "space_group": "Fddd", "share_of_atoms": 0.7, "formation_energy_eV_per_atom": -1.408, "structure_is_by_analogy": true}, {"formula": "W2N3", "space_group": "Cm", "share_of_atoms": 0.25, "formation_energy_eV_per_atom": -0.562, "structure_is_from": "the Materials Project"}, {"formula": "N2", "space_group": "Pa-3", "share_of_atoms": 0.05, "formation_energy_eV_per_atom": -0.016, "structure_is_from": "the Materials Project"}], "energy_above_that_mixture_meV_per_atom": -78}, "measured": ["Measured on LaWN3 (R3c): band gap 1.2 eV (powder)."], "structure": {"cell": {"a": 3.941, "b": 7.826, "c": 8.579}, "sites": [["La", "2a", 0, 0, 0], ["La", "2a", 0, 0, 0.4813], ["W", "4e", 0.5, 0.2434, 0.7283], ["N", "2b", 0.5, 0, 0.215], ["N", "2b", 0.5, 0, 0.6547], ["N", "4d", 0, 0.2458, 0.685], ["N", "4e", 0.5, 0.2177, 0.9365]], "relaxed_in": "r²SCAN", "before_relaxation": {"source": "a calculated one from the Materials Project", "space_group": "Amm2", "cell": {"a": 3.958, "b": 7.84, "c": 8.507}, "sites": [["La", "2a", 0, 0, 0], ["La", "2a", 0, 0, 0.4805], ["W", "4e", 0.5, 0.243, 0.7291], ["N", "2b", 0.5, 0, 0.2214], ["N", "2b", 0.5, 0, 0.6538], ["N", "4d", 0, 0.2458, 0.6877], ["N", "4e", 0.5, 0.214, 0.9399]]}}, "notes_on_the_results": {"notes": ["DFT reaches this structure both by itself and after a learned potential has taken the relaxation's first steps. No distortion of lower symmetry was looked for, except any that an order of spins or orbitals brings, so the crystal may be unstable against one.", "Through its 12 N, each La shares faces with 6 La and 8 W, and corners with 12 La. Through its 6 N, W shares faces with 8 La, and corners with 6 W (W–N–W 143 to 174°).", "The crystal lies 15 meV per atom above another structure of this formula, one from the Materials Project in space group R3c. That structure has a formation energy of −1.220 eV per atom and 13.0 Å³ per atom, and is listed with 10 atoms in its primitive cell. On its own mesh of k-points, that structure's gap is 1.5 eV in r²SCAN.", "No lower state came from starting with parallel spins.", "It has no gap, as the valence and conduction bands overlap, by at least 0.34 eV.", "With spin–orbit coupling it has no gap, as the valence and conduction bands overlap by at least 0.31 eV. Without it there is none, as they overlap by at least 0.34 eV. The two overlaps come from different k-points, so a change in them needn't all be the coupling's.", "Its bands, in r²SCAN, touch or overlap only slightly, and that functional can close a real gap."]}, "run_times": {"relaxation_and_ground_state": ["The learned potential PET-MAD, first guess at the structure, which DFT may not use (10 atoms): 23 s on 4 vCPUs (AMD EPYC).", "Our DFT code, r²SCAN single point, 6 runs (10 atoms): from 11 s (72 k-points, spin-polarised) to 27 s (252 k-points, spin-polarised, light settings) on 4 vCPUs (AMD EPYC), summing to 1.9 min.", "Our DFT code, r²SCAN relaxation, 2 runs (10 atoms, 300 k-points): 11 s (2 steps) and 15 s (8 steps) on 16 vCPUs.", "Our DFT code, r²SCAN relaxation (10 atoms, 120 k-points, 5 steps): 16 s on 4 vCPUs (AMD EPYC).", "Our DFT code, r²SCAN single point with band energies, 2 runs (10 atoms, 350 k-points): 17 s (bands at 297 k-points) and 23 s (bands at 904 k-points) on 16 vCPUs (AMD EPYC).", "Our DFT code, r²SCAN single point with band energies (10 atoms, 350 k-points, bands at 36 k-points): 28 s on 4 vCPUs (AMD EPYC).", "Our DFT code, r²SCAN single point with density of states (10 atoms, 128 k-points, 1,024-point k-mesh for the density of states): 14 s on 16 vCPUs (AMD EPYC).", "Our DFT code, r²SCAN+SOC single point with density of states (10 atoms, 128 k-points, 1,024-point k-mesh for the density of states): 27 s on 16 vCPUs (AMD EPYC).", "Our DFT code, r²SCAN+SOC single point with band energies (10 atoms, 128 k-points, bands at 11 k-points): 15 s on 16 vCPUs (AMD EPYC).", "Together these used 44 vCPU-minutes."]}}